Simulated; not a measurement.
{"formula": "Cu2MgSiSeS3", "space_group": "Cm", "property": "point defect", "of": {"defect": "N on Se's site"}, "method": {"name": "HSE06 supercell at one k-point, with the atoms held where r²SCAN left them after a search in PBEsol, and corrected for its size", "program": "VASP 6.6.1, with our DFT code for the band gap and the permittivities, and pydefect 0.10.1 for the correction", "known_error": "Only two deep acceptors' levels were checked, which were 0.06 and 0.13 eV deeper than measured; it binds localised holes less deeply than our study in r²SCAN, by up to 2 eV in the widest gaps."}, "notes": ["Charges from +1 to −1 were calculated, in a supercell of 48 atoms whose images lie 10.1 Å apart. There, at one mean-value k-point, away from Γ, VASP relaxed eight defect structures with PBEsol, and then, with r²SCAN, the best at each charge that the defect held. A relaxation stops, often at its first step in the second functional, once it is predicted to gain under 4 meV more in the first or 8 meV in the second, and that gain is counted. One that runs out of steps may have up to 50 meV left. The size correction (after Kumagai and Oba) uses a static permittivity of 8.4 to 8.6 by axis.", "Only the nearest neighbours are listed, so longer bonds may be left out.", "The remaining notes are on the crystal's structure and ground state.", "r²SCAN puts Cu's and Ag's filled d levels too high, so such a compound's gap is typically 0.6 to 1.1 eV too narrow, and can close."], "caution": "Some of these results are doubtful; see the notes after them.", "values": {"host_band_gap_eV": 2.69, "stable_charges": [0, -1], "further_charges_may_be_stable": true, "transition_levels": [{"charges": "0/-1", "above_valence_band_eV": 0.47, "below_conduction_band_eV": 2.22}]}, "structure": {"cell": {"a": 7.73, "b": 7.718, "c": 6.441, "beta": 126.28}, "sites": [["Cu", "4b", 0, 0.236, 0], ["Mg", "2a", 0.4921, 0, 0.4727], ["Si", "2a", 0.9837, 0, 0.4826], ["Se", "2a", 0.3494, 0, 0.746], ["S", "2a", 0.8867, 0, 0.7336], ["S", "4b", 0.3639, 0.2769, 0.234]], "relaxed_in": "r²SCAN", "starting_structure": "a calculated one from the Open Quantum Materials Database"}, "ground_state": {"method": "r²SCAN", "program": "our DFT code", "energy_above_hull_meV_per_atom": 15, "magnetic_order": "none"}, "notes_on_the_results": {"notes": ["VASP then ran HSE06 on three of the defect's structures and on the perfect cell, with the atoms held. Those are the states that were stable in r²SCAN or might become so, and the hybrid hasn't tested any other charge. The valence-band top is the perfect cell's highest level, moved by r²SCAN's step from its k-point to the true top, and the gap of 2.7 eV is HSE06's by our DFT code.", "As the Fermi level rises through the gap, the defect's charge goes from 0 to −1. (0/−1) lies 0.47 eV above the valence-band top and 2.22 eV below the conduction-band bottom. No positive state was found to be stable in the gap (but no starting structure put a second hole into the first one's distortion).", "Counting from the valence-band top, the study from r²SCAN's energies, in the same gap, has (0/−1) at 0.62 eV. That study's energy at a charge of 0 isn't plain r²SCAN's, whose self-interaction tends to spread a carrier. The trapped hole's energy is taken from its orbital, as calculated in the same structure without that carrier.", "At a charge of −1, it has 1 Si at 1.68 Å, 2 Cu at 2.00 Å and 1 Mg at 2.04 Å, where Se had 1 Si at 2.28 Å, 2 Cu at 2.44 Å and 1 Mg at 2.57 Å, and lies 0.3 Å off the site. At a charge of 0, with one unpaired electron and 76% of the atoms' spin on two Cu and one N, it has 1 Si at 1.71 Å, 2 Cu at 1.96 Å and 1 Mg at 2.09 Å, where Se had 1 Si at 2.28 Å, 2 Cu at 2.44 Å and 1 Mg at 2.57 Å, and lies 0.4 Å off the site, and 2 Cu atoms have moved 0.7 Å towards the defect's site.", "With self-interaction taken out, the study in r²SCAN traps a hole 0.62 eV from the valence-band top, at a charge of 0. Methods can differ by half an eV or more on such a carrier, even on one structure.", "HSE06 often makes so wide a gap too narrow, by a few tenths of an eV or, in the widest, by over 2 eV, so levels may lie further from one edge or both than is given, and one just inside the true gap may be missed."]}, "run_times": {"this_property": ["Our DFT code, r²SCAN single point (8 atoms, 60 k-points): 10 s on 4 vCPUs (AMD EPYC).", "Our DFT code, HSE06 single point with band energies (8 atoms, 60 k-points, bands at 3 k-points): 53 s on 16 vCPUs (AMD EPYC).", "Our DFT code, r²SCAN single point with band energies (8 atoms, 128 k-points, bands at 4 k-points): 16 s on 4 vCPUs (AMD EPYC).", "Our DFT code, r²SCAN DFPT Γ-point phonons, permittivity and Born charges with their ground state (8 atoms, 100 k-points, further k-points of its own for the field's response): 38 s on 16 vCPUs (AMD EPYC).", "pydefect, finite-size charge corrections, 13 runs: 2 to 3 s each on 4 vCPUs (AMD EPYC), summing to 32 s.", "Its runs, timed or not, include those on the perfect crystal, and the semilocal search for the defect's structures."]}}